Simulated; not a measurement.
{"material": "amorphous Si₇₄B₂₁Zr₅ oxide", "family": "silicate glasses and oxynitrides", "design": {"base": "Si", "second": "Zr", "second_percent": 5, "third": "B", "third_percent": 21, "fourth": null, "fourth_percent": 0, "nitrogen": 0}, "nominal_atomic_percent": {"B": 7.25, "O": 65.46, "Si": 25.56, "Zr": 1.73}, "method": "One cell of this glass, which learned potentials quenched from the melt and DFT then relaxed. One cell's values scatter about the glass's. Springs kept the hot anions from pairing. So fast a quench leaves more disorder than a real glass has, and the composition may really crystallise or unmix. VASP then calculated the cells in r²SCAN+rVV10 at one k-point, without spin. A cell counts as relaxed if no force is over 0.15 eV/Å. A learned potential proposes how the ions follow a strain or a field, and directions in which it slides are pinned. That can leave one cell's modulus a fifth too high. The moduli are Voigt's averages, an upper bound. Neighbours are counted within 1.32 times the cation's usual distance to its three nearest anions, and their means are over the cations. The mean bond length averages each kind of bond's median. The formation energy is from the elements' crystals and molecules, whose runs had their own cutoff and k-meshes, with no correction. The electrons' responses are plain r²SCAN's. The spectrum is of independent electrons on a finer mesh, with the empty bands raised by HSE06's shift. Tauc's line is fitted where α is 30,000 to 200,000 per cm, and no gap is given where it ends well below the cells' lowest transitions. The index is at 633 nm, from ε∞ in a finite field, with that spectrum's dispersion.", "check_against_measurements": {"summary": "Against measurements on dense films and bulk glasses of oxides and oxynitrides, this method's mean error, and its root-mean-square error in a change, were: density 1% low and 5% (45 cases); Young's modulus 18% low and 21% (29 cases); index 1% high and 3% (34 cases); dielectric constant κ 3% low and 37% (76 cases); Tauc gap 13% low and 23% (31 cases, and 1 with no value). Over amorphous materials of all sorts, they were 1% high and 2% for 50 bond lengths, and 1% high and 13% for 53 coordination numbers. No formation energy or thermal conductivity was compared.", "properties": {"density": {"bar": "met", "least_change_taken_as_resolved": "12%"}, "Young's modulus": {"bar": "missed, with an error in a change of 21% (23% among films), against a bar of 11% and 64% for predicting no change", "least_change_taken_as_resolved": "26%"}, "refractive index": {"bar": "missed, with an error in a change of 4.1% among films, against a bar of 3.5% and 19% for predicting no change", "least_change_taken_as_resolved": "7%"}, "dielectric constant κ": {"bar": "missed, with an error in a change of 37% (45% among films), against a bar of 15% and 90% for predicting no change", "least_change_taken_as_resolved": "45%"}, "Tauc gap": {"bar": "missed, with an error in a change of 23%, against a bar of 9% and 39% for predicting no change", "least_change_taken_as_resolved": "26%"}, "mean bond length": {"bar": "missed, with an error in a change of 2.7% among films, against a bar of 2% and 22% for predicting no change", "least_change_taken_as_resolved": "4%"}, "mean coordination number": {"bar": "missed, with an error in a change of 13% (15% among films), against a bar of 10% and 69% for predicting no change", "least_change_taken_as_resolved": "17%"}}}, "atoms_in_the_cell": {"B": 8, "O": 68, "Si": 26, "Zr": 2}, "density_g_per_cm3": 2.431, "youngs_modulus_gpa": 59.588, "mean_coordination": 3.833, "mean_bond_length_angstrom": 1.604, "formation_energy_ev_per_atom": -2.921, "static_dielectric_constant": 4.391, "refractive_index": 1.524, "bulk_modulus_gpa": 46.979, "shear_modulus_gpa": 23.121, "electronic_dielectric_constant": 2.295, "hse06_gap_between_levels_at_gamma_ev": 6.319, "failures": [], "structure_from_the_learned_potential": {"cubic_cell_side_angstrom": 11.272, "positions_angstrom": {"B": [[7.808, 0.241, 7.87], [4.434, 10.775, 4.754], [3.95, 5.426, 10.043], [8.316, 9.721, 3.561], [6.714, 6.207, 3.926], [6.334, 5.007, 1.777], [9.981, 1.704, 0.712], [8.184, 9.81, 5.908]], "O": [[7.936, 10.912, 6.663], [5.703, 2.014, 10.088], [4.364, 4.862, 6.577], [3.237, 6.225, 10.927], [3.483, 8.853, 9.423], [6.967, 3.854, 1.443], [2.169, 2.0, 6.463], [6.094, 5.317, 3.1], [1.11, 6.366, 1.39], [6.523, 6.301, 7.221], [2.208, 1.962, 10.857], [11.213, 3.547, 6.73], [9.046, 9.622, 11.067], [10.15, 5.149, 5.093], [3.53, 9.583, 0.704], [1.143, 5.833, 6.318], [1.461, 11.185, 1.014], [5.973, 5.905, 0.806], [2.612, 4.129, 4.24], [4.607, 9.429, 4.585], [3.088, 4.622, 1.717], [4.728, 0.426, 3.838], [5.213, 8.079, 2.233], [4.565, 2.879, 2.985], [1.344, 4.419, 11.007], [4.729, 5.936, 9.063], [9.792, 0.872, 10.921], [0.242, 1.47, 8.222], [8.337, 7.669, 8.438], [10.405, 8.189, 6.8], [5.96, 7.188, 4.526], [1.712, 9.113, 2.518], [6.958, 9.509, 3.506], [1.264, 8.766, 11.074], [7.084, 1.393, 7.934], [10.126, 5.785, 7.682], [10.204, 7.711, 1.123], [0.067, 7.403, 3.52], [8.058, 6.2, 4.093], [0.321, 10.404, 9.42], [1.324, 8.871, 5.229], [7.63, 7.835, 1.211], [5.805, 8.796, 7.857], [2.195, 2.191, 2.28], [6.887, 1.687, 2.987], [9.071, 9.693, 2.428], [2.708, 7.061, 3.935], [11.232, 2.076, 1.064], [8.553, 3.629, 3.603], [3.77, 4.051, 10.117], [5.005, 10.804, 10.236], [5.053, 0.967, 1.219], [8.898, 10.02, 4.745], [3.55, 7.426, 6.585], [8.458, 10.992, 8.949], [5.584, 8.296, 10.924], [1.443, 8.647, 7.967], [1.822, 3.458, 8.603], [10.795, 7.759, 9.389], [10.039, 5.438, 2.456], [3.886, 11.072, 6.022], [7.268, 0.26, 0.03], [0.234, 10.591, 6.778], [4.506, 1.75, 7.733], [7.694, 8.564, 6.142], [2.472, 11.262, 8.05], [8.926, 2.174, 1.414], [6.13, 3.83, 8.195]], "Si": [[5.856, 2.28, 8.496], [2.274, 3.412, 10.142], [0.504, 8.999, 6.599], [2.195, 5.449, 0.669], [1.515, 8.104, 3.781], [1.958, 9.648, 1.014], [0.795, 11.251, 8.144], [5.408, 5.226, 7.732], [5.742, 0.718, 11.047], [4.392, 9.349, 10.633], [3.053, 3.466, 2.862], [0.728, 8.829, 9.546], [10.981, 6.708, 2.105], [7.032, 7.825, 7.446], [8.626, 11.09, 10.552], [3.298, 0.992, 7.032], [7.852, 2.843, 2.379], [6.067, 7.525, 0.966], [10.982, 5.127, 6.456], [5.302, 1.481, 2.739], [1.474, 1.522, 0.992], [9.216, 5.084, 3.814], [1.028, 2.662, 7.46], [8.964, 8.727, 1.126], [9.881, 7.329, 8.105], [5.675, 8.553, 3.704]], "Zr": [[2.929, 5.747, 5.466], [3.848, 8.999, 7.481]]}}, "structure_relaxed_by_dft": {"cubic_cell_side_angstrom": 11.255, "positions_angstrom": {"B": [[7.805, 0.247, 7.846], [4.417, 10.758, 4.75], [3.955, 5.439, 10.025], [8.296, 9.707, 3.545], [6.671, 6.189, 3.919], [6.295, 4.981, 1.773], [9.975, 1.705, 0.71], [8.176, 9.794, 5.891]], "O": [[7.912, 10.895, 6.64], [5.704, 2.021, 10.087], [4.369, 4.837, 6.559], [3.243, 6.235, 10.917], [3.46, 8.84, 9.407], [6.944, 3.83, 1.453], [2.165, 1.992, 6.451], [6.042, 5.303, 3.095], [1.12, 6.359, 1.404], [6.519, 6.297, 7.198], [2.219, 1.963, 10.827], [11.198, 3.544, 6.706], [9.032, 9.585, 11.024], [10.109, 5.163, 5.098], [3.538, 9.574, 0.706], [1.139, 5.836, 6.297], [1.462, 11.171, 1.008], [5.947, 5.88, 0.796], [2.597, 4.119, 4.235], [4.579, 9.411, 4.578], [3.102, 4.618, 1.715], [4.707, 0.422, 3.833], [5.201, 8.056, 2.223], [4.568, 2.873, 2.991], [1.353, 4.423, 10.987], [4.728, 5.947, 9.038], [9.786, 0.86, 10.91], [0.244, 1.479, 8.224], [8.32, 7.668, 8.437], [10.385, 8.174, 6.793], [5.919, 7.17, 4.529], [1.727, 9.116, 2.529], [6.934, 9.489, 3.514], [1.269, 8.742, 11.074], [7.07, 1.392, 7.924], [10.109, 5.769, 7.686], [10.191, 7.694, 1.125], [0.073, 7.402, 3.522], [8.022, 6.194, 4.056], [0.322, 10.384, 9.421], [1.332, 8.867, 5.23], [7.615, 7.803, 1.2], [5.787, 8.797, 7.845], [2.207, 2.188, 2.268], [6.884, 1.662, 2.993], [9.032, 9.681, 2.399], [2.725, 7.062, 3.931], [11.228, 2.091, 1.049], [8.532, 3.622, 3.609], [3.776, 4.06, 10.098], [4.994, 10.791, 10.205], [5.048, 0.956, 1.22], [8.893, 9.993, 4.726], [3.553, 7.4, 6.583], [8.471, 10.983, 8.918], [5.573, 8.278, 10.894], [1.442, 8.632, 7.957], [1.826, 3.469, 8.579], [10.782, 7.739, 9.385], [10.033, 5.423, 2.461], [3.89, 11.064, 6.024], [7.261, 0.235, 0.022], [0.229, 10.58, 6.777], [4.496, 1.752, 7.747], [7.68, 8.55, 6.13], [2.467, 11.246, 8.05], [8.922, 2.168, 1.421], [6.134, 3.834, 8.19]], "Si": [[5.856, 2.285, 8.495], [2.282, 3.416, 10.118], [0.501, 8.986, 6.595], [2.203, 5.45, 0.673], [1.523, 8.1, 3.783], [1.963, 9.636, 1.018], [0.788, 11.238, 8.147], [5.409, 5.223, 7.716], [5.739, 0.712, 11.028], [4.384, 9.337, 10.608], [3.057, 3.461, 2.857], [0.735, 8.808, 9.545], [10.969, 6.697, 2.109], [7.019, 7.822, 7.437], [8.626, 11.063, 10.522], [3.298, 0.995, 7.036], [7.844, 2.823, 2.384], [6.052, 7.501, 0.951], [10.96, 5.127, 6.448], [5.298, 1.47, 2.739], [1.482, 1.524, 0.98], [9.191, 5.082, 3.81], [1.026, 2.664, 7.445], [8.946, 8.702, 1.106], [9.862, 7.316, 8.104], [5.649, 8.534, 3.698]], "Zr": [[2.936, 5.736, 5.455], [3.83, 8.988, 7.465]]}}, "run_times": ["melt and quench on the learned potential PET-MAD-S 1.6 (with VASP's single points, to correct its pressure), 6 runs (96 to 104 atoms): 6,264 to 8,417 s each on 4 vCPUs (AMD EPYC).", "r²SCAN+rVV10 relaxation in VASP, 6 runs (96 to 104 atoms): 225 to 974 s each on 16 vCPUs (AMD EPYC, Intel Xeon).", "r²SCAN response to a field in VASP, 4 runs (99 to 104 atoms): 1,346 to 2,334 s each on 16 vCPUs (AMD EPYC).", "r²SCAN response to a field in VASP (again, by damped steps, as the Born charges had missed their sum rule), 4 runs (99 to 104 atoms): 1,838 to 4,058 s each on 16 vCPUs (AMD EPYC, Intel Xeon).", "r²SCAN+rVV10 force constants in VASP, 4 runs (99 to 104 atoms): 618 to 1,129 s each on 16 vCPUs (AMD EPYC).", "r²SCAN+rVV10 elastic constants in VASP, 6 runs (96 to 104 atoms): 765 to 1,332 s each on 16 vCPUs (AMD EPYC, Intel Xeon).", "HSE06 levels in VASP, 4 runs (99 to 104 atoms): 126 to 274 s each on 16 vCPUs (AMD EPYC).", "r²SCAN optical spectrum in VASP, 4 runs (99 to 104 atoms): 475 to 863 s each on 16 vCPUs (AMD EPYC)."]}